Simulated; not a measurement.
{"property": "cleavage", "host": "Fe", "host_structure": "bcc", "plane": "(1 0 0)", "series": ["The cleavage of bcc Fe", "The cleavage of bcc crystals on (1 0 0)"], "definition": "The work of separation is the energy to part the crystal at a cut, per unit area, and so is the sum of the two new faces' energies. The rigid one moves the two sides apart with no atom relaxed, and the traction is its slope with the opening. The cut is the one with the lowest relaxed work that was found in the plane's own cell, and the lowest work also counts any wider cell that was searched. Griffith's toughness is the stress intensity at which a sharp mode-I crack on this plane releases the lowest work, by anisotropic elasticity in plane strain. It is given as a range over the directions of the crack's front. It leaves out lattice trapping and plastic flow, so a ductile metal's real toughness is far higher. The z axis is the plane's normal, so a slab's upper face is (1 0 0).", "method": "PBEsol in VASP 6.6.1 (a patched build), on 11 atoms that are 15.3 Å thick, in a cell of 2.79 × 2.79 Å, with about 12.5 Å of vacuum once they're apart. The learned potential PET-OMat ranked 1 cut of the plane's own cell, and searched the lowest for other forms, in 32 relaxations from shakes and bursts of heat. It searched 2 doubled cells and the 2×2 one likewise, for reconstructions and stepped cuts, in 273 more. PBEsol then relaxed the starts that are listed, and every value and structure here is DFT's. No atom was added or removed, and a reconstruction of a longer period would be missed. Proposed forms in which a layer peels off, or a whole dense plane of a clean face slides onto other sites, were left out, since in a metastable crystal they begin another phase. The slab's middle, with 3 of its atoms, was held as in the crystal. The rest was relaxed on 162 k-points, and the energy is on 441 k-points, with Methfessel–Paxton smearing of 0.16 eV and, where its faces differ, a dipole correction. A relaxation had that only if the slab has a gap and its two vacuum levels differ by over 1 eV. The closed cell has the same points in the plane, and its cut was opened by lengthening its third vector, with fewer points along that as it opens, which can move the curve's tail by up to 3% of the work. All values are from plane waves to 600 eV and the PAW dataset Fe_sv_GW. Stresses were corrected for the basis's Pulay stress. The runs had collinear spin, from a ferromagnetic start. r²SCAN, RPBE and r²SCAN+rVV10 repeated the key energies, and the traction at PBEsol's peak, as single points on its structures, strained to their own lattices, but for r²SCAN+rVV10, which is on r²SCAN's. The other functionals had the starting moments of PBEsol's magnetic states, and tried no others. Bader's charges are from critic2. Neighbours are listed out to 2.95 Å, or to 1.22 times the nearest one's distance if that is more, and gaps are those on the k-mesh. There is no spin–orbit coupling, zero-point motion or temperature.", "known_errors": "The main method missed its check against published measurements, most of them taken from abstracts or at second hand: Griffith's toughness was off by 64% (1.3 MPa√m) at the median of 12 measured planes of metallic crystals, and too low in 9, as plastic flow adds to the real one, and the order was right in 60% of the pairs whose measurements differ by over 30%. The plane of lowest toughness was one that is seen to cleave most readily in 36 of 47 crystals. In a sample of planes, a finer k-mesh or a thicker slab moved the work by under 1%, but by 3% where a face reconstructs deeply. Single points in a second code, our DFT code, on the same structures gave most works within 2%, and all within about 4%. With dispersion a slab still attracts its images: twice the vacuum raised such functionals' works by up to 0.013 J/m², which is 3% of a layered crystal's. A harder search of the wider cells was then added wherever a wider form competes, except in metallic elements, but such a plane may have a still lower one. The traction is that of the cut of the lowest rigid work, and on the learned potential another cut's peak is over 10% lower in 4% of planes. r²SCAN overstates ferromagnetic metals' moments, so PBEsol is the main method here.", "rigid_work_of_separation_J_per_m2": {"PBEsol": 6.21, "r2SCAN": 4.79, "RPBE": 4.42, "r2SCAN+rVV10": 5.42}, "relaxed_work_of_separation_J_per_m2": {"PBEsol": 6.19, "r2SCAN": 4.76, "RPBE": 4.39, "r2SCAN+rVV10": 5.4}, "agreement_on_the_lowest_work": "The methods span 1.8 J/m², or 35% of their mean size.", "peak_traction_GPa": {"PBEsol": 41.1, "r2SCAN": 32.8, "RPBE": 30.3, "r2SCAN+rVV10": 34.5}, "agreement_on_the_traction": "The methods span 10.8 GPa, or 31% of their mean size.", "opening_at_the_peak_PBEsol_ang": 0.6, "Griffith_toughness_PBEsol_MPa_sqrt_m": [1.33, 1.36], "stiffness_along_the_normal_PBEsol_GPa": 329, "cut": {"bonds_broken_in_the_cell": "4 Fe–Fe of 2.41 Å, 2 Fe–Fe of 2.79 Å", "outermost_atoms": "1 Fe on both faces", "gap_between_its_atomic_planes_ang": 1.39, "bonds_broken_per_nm2": 77.2, "rigid_work_per_broken_bond_PBEsol_eV": 0.5}, "perfect_crystal_PBEsol": {"space_group": "Im-3m (229)", "conventional_cell_to_which_the_indices_refer": {"a_ang": 2.788}, "atoms": [{"element": "Fe", "neighbours_ang": "8 Fe at 2.415, 6 Fe at 2.788", "bader_charge_e": 0.0, "moment_muB": 2.11}]}, "rigid_opening_PBEsol": {"columns": ["opening_ang", "energy_J_per_m2", "traction_GPa", "largest_moment_muB"], "rows": ["0 | 0.0 | -0.03 | 2.11", "0.15 | 0.162 | 19.7 | 2.26", "0.3 | 0.565 | 32.2 | 2.37", "0.45 | 1.106 | 38.8 | 2.46", "0.6 | 1.713 | 41.1 | 2.52", "0.8 | 2.526 | 39.1 | 2.57", "1.05 | 3.423 | 31.3 | 2.64", "1.4 | 4.323 | 20.5 | 2.78", "1.9 | 5.133 | 12.6 | 2.87", "2.6 | 5.764 | 5.92 | 2.89", "3.6 | 6.111 | 1.59 | 2.88", "apart | 6.213 | – | 2.87"]}, "starts_on_the_coarser_mesh_PBEsol": [{"start": "the rigid cut", "work_J_per_m2": 6.19, "ended": "as the one given"}, {"start": "a shake of the best", "work_J_per_m2": 6.19}], "relaxed_slab_PBEsol": {"work_function_eV": 4.04, "moment_muB_per_cell": 25.2, "outermost_atoms_of_either_face": [{"element": "Fe", "depth_ang": 0.0, "moved_outwards_ang": 0.0, "moved_sideways_ang": 0.0, "neighbours_ang": "4 Fe at 2.402, 5 Fe at 2.790", "bader_charge_e": 0.07, "moment_muB": 2.86}, {"element": "Fe", "depth_ang": 1.37, "moved_outwards_ang": 0.02, "moved_sideways_ang": 0.0, "neighbours_ang": "4 Fe at 2.402, 4 Fe at 2.433, 4 Fe at 2.788, 1 Fe at 2.813", "bader_charge_e": -0.08, "moment_muB": 2.19}], "structure": {"cell_ang": [[2.788, 0.0, 0.0], [0.0, 2.788, 0.0], [0.0, 0.0, 26.4]], "atoms_ang": ["Fe 1.394 -1.394 6.251", "Fe 2.788 -2.788 7.623", "Fe 4.182 -4.182 9.048", "Fe 5.576 -5.576 10.437", "Fe 6.970 -6.970 11.826", "Fe 8.364 -8.364 13.220", "Fe 9.758 -9.758 14.614", "Fe 11.152 -11.152 16.004", "Fe 12.546 -12.546 17.392", "Fe 13.940 -13.940 18.817", "Fe 15.334 -15.334 20.189"]}}, "run_times": ["PBEsol relaxation of the crystal, in VASP (1 atoms): 169 s on 16 vCPUs (AMD EPYC).", "a search of cuts and their faces on the learned potential PET-OMat (11 atoms): 83 s on 16 vCPUs (AMD EPYC).", "PBEsol relaxation of a slab, in VASP (11 atoms): 955 s on 16 vCPUs (AMD EPYC).", "PBEsol relaxation of a slab, from a shake, in VASP (11 atoms): 2,969 s on 16 vCPUs (AMD EPYC).", "PBEsol single point of the closed cell, in VASP (11 atoms): 1,226 s on 16 vCPUs (AMD EPYC).", "PBEsol single point of a slab, in VASP, 2 runs (11 atoms): 669 to 1,235 s each on 16 vCPUs (AMD EPYC, Intel Xeon).", "PBEsol single point of a partly opened cut, in VASP, 10 runs (11 atoms): 705 to 1,357 s each on 16 vCPUs (AMD EPYC, Intel Xeon).", "r²SCAN relaxation of the crystal, in VASP (1 atoms): 167 s on 16 vCPUs (AMD EPYC).", "r²SCAN single point of the closed cell, in VASP (11 atoms): 2,243 s on 16 vCPUs (AMD EPYC).", "r²SCAN single point of a slab, in VASP, 2 runs (11 atoms): 1,817 to 1,829 s each on 16 vCPUs (AMD EPYC).", "r²SCAN single point of a partly opened cut, in VASP (11 atoms): 2,331 s on 16 vCPUs (AMD EPYC).", "RPBE relaxation of the crystal, in VASP (1 atoms): 84 s on 16 vCPUs (AMD EPYC).", "RPBE single point of the closed cell, in VASP (11 atoms): 1,324 s on 16 vCPUs (AMD EPYC).", "RPBE single point of a slab, in VASP, 2 runs (11 atoms): 883 to 962 s each on 16 vCPUs (AMD EPYC).", "RPBE single point of a partly opened cut, in VASP (11 atoms): 982 s on 16 vCPUs (AMD EPYC).", "r²SCAN+rVV10 single point of the closed cell, in VASP (11 atoms): 2,268 s on 16 vCPUs (AMD EPYC).", "r²SCAN+rVV10 single point of a slab, in VASP, 2 runs (11 atoms): 1,566 to 1,875 s each on 16 vCPUs (AMD EPYC).", "r²SCAN+rVV10 single point of a partly opened cut, in VASP (11 atoms): 2,346 s on 16 vCPUs (AMD EPYC).", "a search of faces in a wider cell on the learned potential PET-OMat, 3 runs (22 to 44 atoms): 107 to 412 s each on 16 vCPUs (AMD EPYC).", "PBEsol phonons and stiffness of the unstrained crystal, in VASP (32 atoms): 4,763 s on 32 vCPUs (AMD EPYC)."]}